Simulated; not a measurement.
{"formula": "LaAlSe3", "space_group": "C2/m", "property": "orbital make-up of the electronic states", "method": {"name": "r²SCAN+rVV10, with Löwdin's projections of the states", "program": "our DFT code", "known_error": "In our tests on 61 crystals, our DFT code and VASP agreed within 0.05 eV on a centre and 1 point on a share nine times in ten, but another choice of orbitals often changes a share by 10 to 60% of itself, and typically moves a centre by 0.1 eV, or by 0.3 for an early metal's d and 0.7 for a metal's p."}, "notes": ["Our DFT code projects the states on free atoms' orbitals, made orthogonal by Löwdin's method, and our own script averages over energy, so counts and shares are approximate.", "A shell's centre is the mean energy of the middle 80% of its filled states, over all its element's atoms, and its marks are the means around their 10% and 90% points. Its count includes its share of the bonds, so a formally empty shell has one too.", "Energies are from the valence-band top, and states are counted down to −12 eV, or −17 for La 5d, Al 3p and Se 4p. A shell may have gaps between its marks, so its centre is a mean and needn't be a level. Weight in a distant band can pull a mark far out, and the centre too.", "The shares of the highest filled and the lowest empty state are means over any states that are degenerate with them. Those within 0.3 eV can differ, since a flatter band nearby can outweigh that state.", "The rest of the states lies in shells that aren't named, such as most elements' outer s, or in no orbital, as between the atoms. Most metals' empty p shells aren't projected on, so their neighbours' counts and shares take in part of that weight.", "The d shell of La is wide enough to take in part of the neighbours' states, so its weight in the filled states can be too high.", "The f shell of La is empty in the free atom, so its count is mixed in from other states, and its weight in the filled states depends much on the projection.", "r²SCAN puts the empty f levels of La too low, so their share of the lowest empty states can be too high.", "These states are calculated without spin–orbit coupling, which would split Se 4p.", "The remaining notes are on the crystal's structure and ground state.", "The gap in r²SCAN+rVV10 is typically 20 to 30% too narrow, by our tests."], "values": {"filled_shells": {"La 5d": {"electrons_per_atom": 1.7, "centre_eV": null, "lower_mark_eV": null, "upper_mark_eV": -1.0}, "La 4f": {"electrons_per_atom": 0.2, "centre_eV": -1.5, "lower_mark_eV": -3.4, "upper_mark_eV": -0.5}, "Al 3p": {"electrons_per_atom": 1.7, "centre_eV": null, "lower_mark_eV": null, "upper_mark_eV": -1.9}, "Se 4p": {"electrons_per_atom": 4.7, "centre_eV": -2.3, "lower_mark_eV": -4.7, "upper_mark_eV": -0.8}}, "shares_within_0.3_eV_of_the_valence_band_top_percent": {"Se 4p": 91, "La 5d": 3, "La 4f": 2, "Al 3p": 2, "the rest": 3}, "shares_within_0.3_eV_of_the_conduction_band_bottom_percent": {"La 5d": 49, "Al 3p": 21, "La 4f": 14, "Se 4p": 4, "the rest": 13}, "shares_of_the_highest_filled_state_percent": {"Se 4p": 93, "La 5d": 2, "Al 3p": 2, "La 4f": 2, "the rest": 2}, "shares_of_the_lowest_empty_state_percent": {"La 5d": 49, "Al 3p": 26, "La 4f": 10, "Se 4p": 4, "the rest": 11}}, "structure": {"cell": {"a": 12.693, "b": 9.212, "c": 4.483, "beta": 90.7}, "sites": [["La", "4i", 0.2293, 0, 0.755], ["Al", "4g", 0, 0.3173, 0], ["Se", "4i", 0.3974, 0, 0.2526], ["Se", "8j", 0.1376, 0.1969, 0.2521]], "relaxed_in": "r²SCAN+rVV10", "starting_structure": "a calculated one from the Alexandria database"}, "ground_state": {"method": "r²SCAN+rVV10", "program": "our DFT code", "energy_above_hull_meV_per_atom": 61, "magnetic_order": "none"}, "notes_on_the_results": {"notes": ["Part of La 5d lies far down, among the s bands, which pull its lower mark down to −10.9 eV, and can pull its centre too, which comes out at −3.13 eV, so neither is given as a value.", "Part of Al 3p lies far down, among the s bands, which pull its lower mark down to −12.9 eV, and can pull its centre too, which comes out at −6.15 eV, so neither is given as a value."]}, "run_times": {"this_property": ["Our DFT code, r²SCAN+rVV10 single point with density of states (10 atoms, 96 k-points, 832-point k-mesh for the density of states): 32 s on 16 vCPUs (AMD EPYC)."]}}